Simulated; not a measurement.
{"material": "HfO2 with Na on 6.25% of the cation sites and compensating vacancies on 4.69% of the O sites, stress-free", "series": ["Fluorite oxides with 2 Na on cation sites and 3 anion vacancies, in a cell of 32 formula units, stress-free: the host changes", "HfO2 with 2 X on cation sites and 3 anion vacancies, in a cell of 32 formula units, stress-free: the element X changes"], "method": "Plane-wave PAW DFT in our DFT code, with static nuclei, in a neutral periodic cell of 32 formula units, Hf30Na2O61. Structures were searched with the learned potential PET-MAD, which also proposed the steps, and relaxed on r²SCAN+rVV10's forces at the k-point (¼, ¼, ¼). Values in r²SCAN, PBEsol and LDA are each relaxed again in that functional, on its own lattice, and HSE06's are single points on the r²SCAN+rVV10 structures. Energies, gaps and charges are taken on four k-points that include Γ, after a search for lower electronic states, which also tries spin in the main method, and in the others if the gap is narrow. A gap is between the last filled and the first empty level there, a defect's included. The smooth cutoff is centred at 570 eV, or 510 eV in HSE06. The cell's edges are free and its angles held. The polar phase's long axis is a, its polar and spacer layers alternate along b, and its polar axis is c. Space groups are those of the pure oxides. The starting state was tested for a plateau by relaxing its atoms further, towards 0.001 eV/Å, and then its cell if they moved, and any fall of over 0.5 meV per formula unit was kept. The reversed states and any minimum on a route weren't tested so. The cations are in one fixed quasi-random arrangement. Coordinations are Hoppe's effective ones, with their weighted bond lengths. The dopants' and vacancies' sites aren't searched again in the reversed state, so it can differ in energy. Uniform reversal is a climbing elastic band on which the rows of anions along c are held in step, as is the ions' net shift along a and b. The atoms are otherwise free. A barrier is its top over the starting state. That top wasn't tested for a second unstable direction, so a lower way may lie beside it. The polarisation is half the charge that a reversal moves along c, by Berry phases. Those phases, and the images' and the reversed state's energies, are at (¼, ¼, ¼). The steepest slope is the field along c at which the band's own path would run downhill throughout. Nothing is relaxed in a field, so it only estimates the intrinsic coercive field. Real films switch by nuclei and moving walls, at lower fields. The free path holds no atoms, and its barrier depends on the cell's size. It was searched with PET-MAD, on which its way between the saddles rests. The other methods have only the saddle that is highest in the main one.", "known_errors": ["The checks against measurements give mean differences, for r²SCAN+rVV10 unless another method is named. Our marks were set beforehand. A value's is in brackets, and changes between compositions or stresses have to be within 50% of their size, with 80% going the right way.", "The polarisation by the tetragonal route, against spontaneous ones inferred from Y-doped HfO2 films: 12% off on 3 values (mark 20%). This met our marks.", "That polarisation, against √3 times the remanent one of (111) HfO2 films with Ce, Y or Zr: 2.1 times as large on 5 values (mark 20%); the changes are 46% off; 2 of 2 go the right way. This missed our marks. A remanent value counts only the part of a film that is polar and switches.", "The steepest slope of a uniform reversal's energy against its polarisation, on the route where it's least, against the coercive fields along c of (111) HfO2 films with Ce, Y or Zr: 7.7 times as large on 5 values (mark 50%). This missed our marks. Films switch by nuclei and moving walls.", "Barriers have no measured values. Other dopants weren't checked, nor the effects of vacancies or strain.", "VASP's r²SCAN+rVV10 differs by 4% on 22 barriers (of 74 meV per formula unit on average).", "In undoped crystals, on 24 barriers (of 106 meV per formula unit on average), the differences from the RPA are 5% for r²SCAN+rVV10, 7% for r²SCAN, 5% for PBEsol, 9% for LDA and 12% for HSE06.", "The free path is searched twice, the second time harder, and the lower sound one is kept. ", "Our DFT code warns that the Berry phases' mesh is coarse, but 2×2×4 k-points changed 15 polarisations by 0.3% at most.", "Another quasi-random arrangement of the dopants changed 48 uniform barriers by 11% on average, and 37 meV per formula unit at most."], "doubts": ["Some of these results are doubtful; see the notes after them."], "starting_state": {"r²SCAN+rVV10": {"a_b_c_A": [5.2, 5.036, 5.084], "volume_per_cation_site_A3": 33.28, "by_element": {"Na": {"coordination": 5.2, "bond_A": 2.299, "bader_charge_e": 0.88}, "Hf": {"coordination": 6.5, "bond_A": 2.12, "bader_charge_e": 2.72}, "O": {"coordination": 3.3, "bond_A": 2.125, "bader_charge_e": -1.37}}, "mean_anion_shifts_from_fluorite_A": {"tetragonal_along_a": 0.3, "polar_along_c": 0.215, "antipolar_along_c": 0.207}}, "gap_eV": {"r²SCAN+rVV10": 4.38, "HSE06": 5.56}}, "uniform_reversal": {"by the tetragonal structure": {"motion": "The threefold oxygens go back through their fluorite sites, and the same layers end polar.", "barrier_meV_per_formula_unit": {"r²SCAN+rVV10": 15.3, "r²SCAN": 14.2, "PBEsol": 13.8, "LDA": 14.6, "HSE06": 11.3}, "HSE06_along_the_band": {"about": "The r²SCAN+rVV10 top is image 10, where the start is 0. HSE06 was run on each inner image whose r²SCAN+rVV10 energy over the start is positive and exceeds 80% of HSE06's at that top, and its highest counts as its top. Its own path wasn't relaxed.", "energy_by_image_meV_per_formula_unit": {"2": 11.3, "3": 8.3, "9": 5.6, "10": 10.6, "11": 7.5, "the band's end": 6.1}}, "polarisation_uC_per_cm2": {"r²SCAN+rVV10": 37.3, "r²SCAN": 33.5, "PBEsol": 37.9, "LDA": 38.7}, "steepest_slope_as_a_field_there_and_back_MV_per_cm": {"r²SCAN+rVV10": [9.1, 13.3], "r²SCAN": [10.6, 12.6], "PBEsol": [8.9, 12.9], "LDA": [8.7, 13.9]}, "reversed_state's_energy_meV_per_formula_unit": {"r²SCAN+rVV10": 8.4, "r²SCAN": 4.6, "PBEsol": 7.4, "LDA": 8.8}, "r²SCAN+rVV10": {"tetragonal_minimum": "a distorted one, in which only 43% of the Hf and Zr that could have eight bonds keep them", "note": "A structure on the way lies below both polar states, so they're only metastable against it.", "anions'_mean_travel_against_the_cations_A": 0.412, "effective_charge_of_an_anion_over_that_travel_e": -1.98, "images": {"charge_switched_uC_per_cm2": [0.0, 5.2, 12.4, 16.6, 21.9, 27.6, 31.8, 37.5, 45.8, 55.2, 62.7, 68.8, 74.7], "energy_meV_per_formula_unit": [0.0, 5.4, 12.4, 9.0, -2.2, -17.8, -24.5, -17.0, -2.1, 9.4, 15.4, 11.9, 8.4], "largest_force_left_eV_per_A": 0.03}}, "top": {"r²SCAN+rVV10": {"a_b_c_A": [5.201, 5.058, 5.078], "volume_per_cation_site_A3": 33.4, "by_element": {"Na": {"coordination": 5.7, "bond_A": 2.324, "bader_charge_e": 0.88}, "Hf": {"coordination": 6.3, "bond_A": 2.117, "bader_charge_e": 2.73}, "O": {"coordination": 3.3, "bond_A": 2.123, "bader_charge_e": -1.37}}, "mean_anion_shifts_from_fluorite_A": {"tetragonal_along_a": 0.275, "polar_along_c": -0.126, "antipolar_along_c": -0.132}}, "gap_eV": {"r²SCAN+rVV10": 4.55, "HSE06": 5.71}}}, "with the layers changing roles": {"motion": "The spacer layers turn polar as the polar ones turn into spacers. Halfway is the Pbcn structure, or the tetragonal one where the antipolar shift vanishes.", "no_band_to_a_reversed_state": "In r²SCAN+rVV10 the reversed state relaxed to a structure nearer to the tetragonal phase. It ended 0.35 Å rms from the pure tetragonal phase, with 2 atoms over 0.7 Å from its sites, and 16% of the way to the antipolar phase."}, "across the cation planes": {"motion": "The threefold oxygens go on through a plane of cations, by the Pbcm structure. That moves charge the opposite way to the other two routes.", "barrier_meV_per_formula_unit": {"r²SCAN+rVV10": 182.0, "r²SCAN": 186.5, "PBEsol": 176.3, "LDA": 180.3, "HSE06": 199.8}, "polarisation_uC_per_cm2": {"r²SCAN+rVV10": 67.8, "r²SCAN": 68.0, "PBEsol": 67.2, "LDA": 68.3}, "steepest_slope_as_a_field_there_and_back_MV_per_cm": {"r²SCAN+rVV10": [23.3, 19.4], "r²SCAN": [24.8, 19.8], "PBEsol": [22.7, 19.4], "LDA": [23.5, 20.5]}, "reversed_state's_energy_meV_per_formula_unit": {"r²SCAN+rVV10": 18.3, "r²SCAN": 19.7, "PBEsol": 18.0, "LDA": 17.0}, "r²SCAN+rVV10": {"anions'_mean_travel_against_the_cations_A": 0.755, "effective_charge_of_an_anion_over_that_travel_e": -1.96, "images": {"charge_switched_uC_per_cm2": [0.0, 7.0, 16.3, 30.6, 49.3, 69.3, 87.4, 104.0, 117.8, 127.7, 135.6], "energy_meV_per_formula_unit": [0.0, 7.2, 39.9, 105.6, 165.3, 181.9, 165.7, 115.9, 60.8, 29.3, 18.3], "largest_force_left_eV_per_A": 0.06}}, "top": {"r²SCAN+rVV10": {"a_b_c_A": [5.248, 4.972, 5.059], "volume_per_cation_site_A3": 33.0, "by_element": {"Na": {"coordination": 4.7, "bond_A": 2.251, "bader_charge_e": 0.88}, "Hf": {"coordination": 6.0, "bond_A": 2.105, "bader_charge_e": 2.71}, "O": {"coordination": 3.1, "bond_A": 2.103, "bader_charge_e": -1.36}}, "mean_anion_shifts_from_fluorite_A": {"tetragonal_along_a": 0.319, "polar_along_c": 0.595, "antipolar_along_c": 0.588}}, "gap_eV": {"r²SCAN+rVV10": 3.85, "HSE06": 4.96}}}}, "easiest_uniform_route": {"r²SCAN+rVV10": "by the tetragonal structure", "r²SCAN": "by the tetragonal structure", "PBEsol": "by the tetragonal structure", "LDA": "by the tetragonal structure", "HSE06": "by the tetragonal structure"}, "lowest_free_path_found": {"search": "PET-MAD relaxed 8 paths, towards 2 reversed states. The one that was kept, by its r²SCAN+rVV10 top, began as the route by the tetragonal structure, taken as a moving front. It has 2 high summits in PET-MAD, of which r²SCAN+rVV10 refined 1.", "barrier_meV_per_formula_unit": {"r²SCAN+rVV10": 10.7, "r²SCAN": 9.2, "PBEsol": 9.6, "LDA": 10.2, "HSE06": 6.6}, "PET-MAD": {"deepest_well_on_the_way_under_both_polar_states_meV_per_formula_unit": 20}, "r²SCAN+rVV10": {"barrier_eV_per_cell": 0.34, "barrier_over_the_lowest_uniform_one": 0.7, "rows_of_oxygen_at_the_top": {"under a fifth of the way": 0, "on their way": 2, "over four fifths of the way": 6}}, "top": {"r²SCAN+rVV10": {"a_b_c_A": [5.203, 5.056, 5.076], "volume_per_cation_site_A3": 33.38, "by_element": {"Na": {"coordination": 5.7, "bond_A": 2.327, "bader_charge_e": 0.88}, "Hf": {"coordination": 6.4, "bond_A": 2.118, "bader_charge_e": 2.73}, "O": {"coordination": 3.3, "bond_A": 2.124, "bader_charge_e": -1.37}}, "mean_anion_shifts_from_fluorite_A": {"tetragonal_along_a": 0.276, "polar_along_c": -0.129, "antipolar_along_c": -0.144}}, "gap_eV": {"r²SCAN+rVV10": 4.56, "HSE06": 5.71}}}, "changes": {"from": "HfO2, stress-free", "the barrier to uniform reversal by the tetragonal structure, in meV per formula unit": {"r²SCAN+rVV10": -70.3, "r²SCAN": -70.4, "PBEsol": -66.0, "LDA": -64.3, "HSE06": -68.9, "methods_agree_on_the_sign": "yes"}, "the barrier to uniform reversal across the cation planes, in meV per formula unit": {"r²SCAN+rVV10": 14.3, "r²SCAN": 4.5, "PBEsol": 5.8, "LDA": 14.1, "HSE06": -0.3, "methods_agree_on_the_sign": "too close to tell"}, "the barrier on the lowest free path found, in meV per formula unit": {"r²SCAN+rVV10": -50.2, "r²SCAN": -56.2, "PBEsol": -50.4, "LDA": -49.5, "methods_agree_on_the_sign": "yes", "note": "The two paths lead to different reversed states, by different routes, which the methods can rank differently."}, "the polarisation that reverses by the tetragonal structure, in μC/cm²": {"r²SCAN+rVV10": -16.6, "r²SCAN": -18.7, "PBEsol": -16.5, "LDA": -18.2, "methods_agree_on_the_sign": "yes"}, "the polarisation that reverses across the cation planes, in μC/cm²": {"r²SCAN+rVV10": -0.4, "r²SCAN": -1.3, "PBEsol": -0.5, "LDA": 0.9, "methods_agree_on_the_sign": "no"}}, "r²SCAN+rVV10_structure_at_the_top_by_the_tetragonal_structure": {"cell_A": [[10.402, 0.0, 0.0], [0.0, 10.117, 0.0], [0.0, 0.0, 10.156]], "fractional_positions": {"Na": "0.9795 0.0086 0.0266; 0.2415 0.5124 0.2686", "Hf": "0.9891 0.0141 0.5368; 0.0118 0.2407 0.2708; 0.0106 0.2486 0.7813; 0.9884 0.5160 0.0279; 0.9907 0.4884 0.5060; 0.9884 0.7450 0.2850; 0.0350 0.7269 0.7611; 0.2577 0.0138 0.2756; 0.2601 0.0003 0.7706; 0.2212 0.2231 0.0115; 0.2309 0.2528 0.5197; 0.2705 0.5011 0.7759; 0.2554 0.7399 0.0156; 0.2351 0.7498 0.5020; 0.4832 0.0087 0.0251; 0.4857 0.0030 0.5239; 0.5055 0.2414 0.2811; 0.5025 0.2549 0.7698; 0.5108 0.5179 0.0120; 0.4835 0.4982 0.5070; 0.5069 0.7368 0.2768; 0.5165 0.7436 0.7600; 0.7609 0.0116 0.2788; 0.7491 0.0276 0.7719; 0.7305 0.2438 0.0288; 0.7366 0.2515 0.5242; 0.7526 0.5032 0.2720; 0.7720 0.5168 0.7723; 0.7443 0.7545 0.0362; 0.7577 0.7638 0.5293", "O": "0.1301 0.1140 0.1527; 0.1079 0.1081 0.3970; 0.1415 0.1146 0.6454; 0.1104 0.1108 0.8917; 0.0968 0.3670 0.1134; 0.1378 0.3596 0.3859; 0.0780 0.3569 0.6241; 0.1743 0.3448 0.8585; 0.1130 0.6775 0.1312; 0.0938 0.6286 0.4062; 0.1635 0.6210 0.6481; 0.1288 0.5984 0.8948; 0.1575 0.8565 0.3420; 0.0926 0.8599 0.6149; 0.1580 0.8528 0.8724; 0.3778 0.1532 0.1459; 0.3574 0.1361 0.4044; 0.3929 0.1257 0.6546; 0.3542 0.1275 0.8976; 0.4038 0.3834 0.3670; 0.3366 0.3815 0.6258; 0.4118 0.3898 0.8894; 0.3916 0.6272 0.1352; 0.3687 0.6487 0.4035; 0.4117 0.6177 0.6532; 0.3752 0.6371 0.8906; 0.3133 0.9075 0.1063; 0.4139 0.9007 0.3586; 0.3414 0.8814 0.6165; 0.4262 0.8919 0.8649; 0.6284 0.1050 0.1471; 0.6099 0.1079 0.3989; 0.6362 0.1273 0.6462; 0.5984 0.1263 0.8967; 0.5647 0.3576 0.1223; 0.6610 0.3485 0.3659; 0.5812 0.3633 0.6187; 0.6659 0.3729 0.8704; 0.6403 0.6158 0.1419; 0.6060 0.5991 0.3855; 0.6613 0.6324 0.6439; 0.6257 0.6306 0.8907; 0.5738 0.8517 0.1147; 0.6628 0.8496 0.3708; 0.6003 0.8751 0.6293; 0.7044 0.8802 0.8898; 0.8649 0.1561 0.1614; 0.8615 0.1347 0.4069; 0.8876 0.1459 0.6506; 0.8511 0.1487 0.8940; 0.8227 0.4072 0.0964; 0.9044 0.3938 0.3515; 0.8267 0.4038 0.6090; 0.9287 0.4159 0.8581; 0.8824 0.6288 0.1585; 0.8493 0.6340 0.4005; 0.9101 0.6313 0.6439; 0.8810 0.6659 0.9017; 0.8528 0.8796 0.1472; 0.9038 0.8888 0.3997; 0.8526 0.8953 0.6547"}}, "notes_on_the_results": {"doubts": ["In r²SCAN+rVV10 the band by the tetragonal structure passes through a structure 24 meV per formula unit below both polar states. The barrier that is given counts from the start, and the climb out of that structure is larger.", "In PET-MAD the free path passes through a structure 20 meV per formula unit below both polar states. The barrier that is given counts from the start, and the climb out of that structure is larger.", "On the free path HSE06 has only a point at the r²SCAN+rVV10 top, and is much lower there. Its own top may lie elsewhere on that path and be higher."]}, "run_times": ["tighter r²SCAN+rVV10 relaxations of the phases in our DFT code, 13 runs (93 atoms): 54 to 106 s each on 8 vCPUs (AMD EPYC 9755).", "one route's r²SCAN+rVV10 relaxations and elastic bands in our DFT code, with starts and steps from PET-MAD, 4 runs (93 atoms): 422 to 1,008 s each on 8 vCPUs (AMD EPYC 9755).", "a search for paths with PET-MAD, and its r²SCAN+rVV10 saddles in our DFT code, 2 runs (93 atoms): 661 to 951 s each on 16 vCPUs (Intel Xeon 6975P-C).", "r²SCAN+rVV10 single points in our DFT code, with a search for lower electronic states and Bader charges (93 atoms): 2,120 s on 8 vCPUs (AMD EPYC 9755).", "the phases, bands and saddle relaxed again in r²SCAN, in our DFT code, with steps from PET-MAD (93 atoms): 1,968 s on 8 vCPUs (AMD EPYC 9755).", "tighter r²SCAN relaxations of the phases in our DFT code (93 atoms): 282 s on 8 vCPUs (AMD EPYC 9755).", "r²SCAN single points in our DFT code, with a search for lower electronic states (93 atoms): 798 s on 8 vCPUs (AMD EPYC 9755).", "the phases, bands and saddle relaxed again in PBEsol, in our DFT code, with steps from PET-MAD (93 atoms): 1,037 s on 8 vCPUs (AMD EPYC 9755).", "tighter PBEsol relaxations of the phases in our DFT code (93 atoms): 184 s on 8 vCPUs (AMD EPYC 9755).", "PBEsol single points in our DFT code, with a search for lower electronic states (93 atoms): 180 s on 8 vCPUs (AMD EPYC 9755).", "the phases, bands and saddle relaxed again in LDA, in our DFT code, with steps from PET-MAD (93 atoms): 1,385 s on 8 vCPUs (AMD EPYC 9755).", "tighter LDA relaxations of the phases in our DFT code (93 atoms): 211 s on 8 vCPUs (AMD EPYC 9755).", "LDA single points in our DFT code, with a search for lower electronic states (93 atoms): 211 s on 8 vCPUs (AMD EPYC 9755).", "HSE06 single points in our DFT code, with a search for lower electronic states, 3 runs (93 atoms): 14 to 61 s each on one H100.", "r²SCAN+rVV10 single points in our DFT code, with a search for lower electronic states and Berry phases (93 atoms): 1,749 s on 8 vCPUs (AMD EPYC 9755).", "r²SCAN single points in our DFT code, with a search for lower electronic states and Berry phases (93 atoms): 1,793 s on 8 vCPUs (AMD EPYC 9755).", "PBEsol single points in our DFT code, with a search for lower electronic states and Berry phases (93 atoms): 392 s on 8 vCPUs (AMD EPYC 9755).", "LDA single points in our DFT code, with a search for lower electronic states and Berry phases (93 atoms): 373 s on 8 vCPUs (AMD EPYC 9755).", "r²SCAN+rVV10 single points in our DFT code, with a search for lower electronic states, 2 runs (93 atoms): 278 to 302 s each on 8 vCPUs (AMD EPYC 9755)."]}